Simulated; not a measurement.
{"formula": "Ca5Sn2", "space_group": "Cccm", "property": "Mössbauer parameters", "of": {"nucleus": "119Sn"}, "method": {"name": "r²SCAN", "program": "dft", "known_error": "In our tests its isomer shifts missed 27 measured ones by 0.12 mm/s on average, and its splittings were typically a quarter off, and too large for tin(II)."}, "notes": ["The parameters are for atoms at rest. Velocities are for the γ ray of 23.87 keV. The splitting has the sign of eQVzz, for the excited level's tabulated quadrupole moment Q of −132 mb (Stone, IAEA, INDC(NDS)-0833, 2021).", "The isomer shift is against CaSnO₃ or SnO₂, from the density at the nucleus by a straight line that is fitted to the measured shifts of 27 sites. How well it ranks similar crystals hasn't been tested.", "Spin–orbit coupling is left out, which can move the gradients at and beside Sn. In our tests it moved some heavy elements' by next to nothing, and Bi's in Bi₂Se₃ by over half."], "caution": "The crystal's structure or ground state is in some doubt; see the notes after the results.", "structure": {"cell": {"a": 7.682, "b": 16.65, "c": 7.121}, "sites": [["Ca", "4a", 0, 0, 0.25], ["Ca", "8h", 0, 0.2344, 0.25], ["Ca", "8l", 0.1541, 0.4126, 0], ["Sn", "8l", 0.2508, 0.6116, 0]], "relaxed_in": "r²SCAN", "starting_structure": "a calculated one from the Alexandria database"}, "values": {"sites": {"Sn": {"isomer_shift_mm_per_s": 1.81, "quadrupole_splitting_mm_per_s": 0.21, "Vzz_1e21_V_per_m2": -2.4, "asymmetry": 0.44, "Vzz_axis": "towards a neighbouring Ca"}}}, "ground_state": {"method": "r²SCAN", "program": "dft", "energy_above_hull_meV_per_atom": 50, "magnetic_order": "none"}, "notes_on_the_results": {"notes": ["By Löwdin's projections, Sn's valence shell holds 1.45 s and 3.70 p electrons, of which the p orbital along the axis of Vzz holds 1.24 electrons, and the two across it 1.23 each on average. These counts move charge from anions to cations, so they compare only between sites with like neighbours, and to about 0.03 electron. In our tests an imbalance of under 0.2 electron followed the gradient poorly. In a few test crystals an s electron was worth about +3.6 mm/s of shift, and a p electron −0.4.", "The remaining notes are on the crystal's structure and ground state.", "The ground state's bands, in r²SCAN, touch or overlap only slightly, and that functional can close a real gap."]}, "run_times": {"this_property": ["r²SCAN single point with electric field gradients, 2 runs (14 atoms): 11 s (200 k-points) and 19 s (420 k-points) on 16 vCPUs (AMD EPYC).", "r²SCAN single point (14 atoms, 200 k-points): 18 s on 16 vCPUs (AMD EPYC).", "Together these used 13 vCPU-minutes."]}}